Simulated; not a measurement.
{"formula": "EuBS3O12", "space_group": "C2/c", "property": "Bader charges", "method": {"name": "r²SCAN, with Bader's analysis of the density", "program": "our DFT code", "known_error": "In our tests on over 100 crystals, our DFT code's and VASP's mean charges of an element differed by 0.01 e in the median, and by about 0.3 e at most, in perchlorates, where our DFT code's match a calculation with all the electrons."}, "notes": ["Sites are numbered by element in the order of the structure's list, and are given only where an element's atoms differ by 0.05 e or more.", "A Bader charge is not an oxidation state: in a salt it's usually smaller, and in an alloy it also counts how the atoms share the space.", "Our own script averages the atoms' charges, and gives any maximum of the density on a bond between two like atoms of a non-metal or metalloid to those atoms.", "The remaining notes are on the crystal's structure and ground state.", "r²SCAN puts Eu's filled 4f levels too high, which narrows the gap of a compound of divalent Eu or closes it, and its volume can be 5% too small. It also binds trivalent Eu too weakly, by about 0.6 eV for each Eu atom beyond its usual error, in our test against measurement.", "Beside the open 4f shell of trivalent Ce, Eu or Yb, the gap in r²SCAN usually opens at the 4f levels, and was 4 to 8 times too narrow in our tests on five oxides.", "r²SCAN can choose the wrong magnetic order, or give one to a crystal that really has none."], "caution": "The crystal's structure or ground state is in some doubt; see the notes after the results.", "structure": {"cell": {"a": 13.626, "b": 11.512, "c": 11.149, "beta": 93.5}, "sites": [["Eu", "8f", 0.1871, 0.0493, 0.1559], ["B", "8f", -0.0006, 0.3302, 0.9716], ["S", "8f", 0.0775, 0.1506, 0.4194], ["S", "8f", 0.1275, 0.4862, 0.0769], ["S", "8f", 0.1375, 0.2017, 0.8623], ["O", "8f", 0.0213, 0.1208, 0.1261], ["O", "8f", 0.0338, 0.2489, 0.8836], ["O", "8f", 0.0417, 0.4316, 0.5961], ["O", "8f", 0.0776, 0.2778, 0.4624], ["O", "8f", 0.0795, 0.3673, 0.0604], ["O", "8f", 0.111, 0.0795, 0.5215], ["O", "8f", 0.1202, 0.1089, 0.7753], ["O", "8f", 0.1493, 0.1512, 0.328], ["O", "8f", 0.1766, 0.4821, 0.4708], ["O", "8f", 0.1812, 0.16, 0.9769], ["O", "8f", 0.186, 0.4796, 0.1881], ["O", "8f", 0.1938, 0.2973, 0.8152]], "relaxed_in": "r²SCAN", "starting_structure": "a measured one from the Crystallography Open Database"}, "values": {"mean_charges_e": {"Eu": 2.33, "B": 2.46, "S": 4.12, "O": -1.43}, "charges_of_unlike_sites_e": {"O1": -1.42, "O2": -1.48, "O3": -1.47, "O4": -1.48, "O5": -1.48, "O6": -1.41, "O7": -1.4, "O8": -1.4, "O9": -1.4, "O10": -1.41, "O11": -1.41, "O12": -1.4}, "mean_basin_volumes_Å3": {"Eu": 15.0, "B": 1.1, "S": 3.4, "O": 15.1}}, "ground_state": {"method": "r²SCAN", "program": "our DFT code", "energy_above_hull_meV_per_atom": 0, "magnetic_order": "ferromagnetic", "kind_of_order_is_decided_in_this_method": false}, "notes_on_the_results": {"notes": ["The basins leave out 5% of the cell, where the density is under 0.001 electrons per bohr³.", "The remaining notes are on the crystal's structure and ground state.", "Its Eu has a moment of about 6 μB, which marks it as trivalent, or nearly so. The real trivalent ion has no moment in its ground state, since its orbital moment, which is left out here, cancels its spin. r²SCAN also puts its one empty majority-spin 4f level at or just above the Fermi level, which closes any real gap or makes it far too narrow.", "The magnetic order is undecided, since the lowest states are too close to rank with confidence."]}, "run_times": {"this_property": ["Our DFT code, r²SCAN single point with Bader charges (68 atoms, 48 k-points, spin-polarised): 10 min on 32 vCPUs (AMD EPYC)."]}}